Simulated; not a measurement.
{"formula": "Rb4Bi3UTe8", "space_group": "R-3m", "property": "magnetic ground state among collinear orders", "method": {"name": "r²SCAN+rVV10", "program": "dft", "known_error": "On compounds of Ce, Yb and the actinides in our tests, it told rightly whether a magnet has a net moment or is an antiferromagnet in 29 of 41, and gave moments to 30 of 43 that have no magnetic order. Its competing phases and elements may have used any of our builds. Put on one zero, their energies agreed within 0.13 meV per atom in nine of ten, but about one magnetic run in fifty ended in another state."}, "notes": ["The moments are spins alone, and a site's is that within a sphere whose radius is about 0.4 of its atom's shortest bond.", "The values with spin–orbit coupling rest on a further run, with no atom moved and the spins started along c. All the others leave it out. A small change in an actinide's spin doesn't show that the coupling matters little.", "A partly filled 5f shell has several states in r²SCAN, and a calculation can end in one that is up to 0.1 eV per atom above the lowest, with another gap and another ranking of the magnetic orders.", "The moments on uranium are the spins alone, without the orbital moment, which opposes the spin and is usually as large or larger. The real moments on uranium, and their order, may be quite different, or they may vanish.", "Without spin–orbit coupling, the gap in r²SCAN+rVV10 of a compound of Pb, Bi or Po can be far wider than the real one, as it is in PbTe and Bi₂Te₃.", "With spin–orbit coupling a gap in r²SCAN+rVV10 is usually too narrow, so it needn't be nearer the real one than the gap without."], "caution": "Some of these results are doubtful; see the notes after them.", "values": {"magnetic_order": "antiferromagnetic", "kind_of_order_is_decided_in_this_method": true, "net_moment_μB_per_formula_unit": 0.0, "site_moments_μB": {"U": [2.76, -2.76]}, "with_spin_orbit": {"sizes_of_spin_moments_μB": {"U": 2.52}}, "without_it_on_the_same_k_points": {"sizes_of_spin_moments_μB": {"U": 2.75}}, "list_of_orders": [{"order": "the ground state's order (spins opposed in 2/3 of the U–U pairs at 9.15 Å and 2/3 at 10.00 Å)", "energy_meV_per_magnetic_atom": -3.5}, {"order": "spins opposed in 2/3 of the U–U pairs at 9.15 Å and 1/3 at 10.00 Å", "energy_meV_per_magnetic_atom": -3.4}, {"order": "parallel spins", "energy_meV_per_magnetic_atom": 0}, {"order": "spins opposed in none of the U–U pairs at 9.15 Å and all at 10.00 Å", "energy_meV_per_magnetic_atom": 0.0}]}, "structure": {"cell": {"a": 9.152, "c": 25.459}, "sites": [["Rb", "3a", 0, 0, 0], ["Rb", "9e", 0.5, 0, 0], ["Bi", "9d", 0.5, 0, 0.5], ["U", "3b", 0, 0, 0.5], ["Te", "6c", 0, 0, 0.2349], ["Te", "18h", 0.1669, 0.8331, 0.569]], "relaxed_in": "r²SCAN+rVV10", "starting_structure": "a calculated one from the Alexandria database"}, "ground_state": {"method": "r²SCAN+rVV10", "program": "dft", "energy_above_hull_meV_per_atom": 4}, "notes_on_the_results": {"notes": ["By their coarse meshes of k-points, the list's energies can be several meV off.", "Spins are opposed in 2/3 of the U–U pairs at 9.15 Å and in 2/3 at 10.00 Å. The spins form alternating (012) layers, 6.7 Å apart. With its spins parallel, the net moment is 3.00 μB per formula unit, which counts the spin outside the spheres too.", "This is the lowest state found from five collinear starts. The list's distances and energies, per U, are from rougher runs with fewer k-points, on the structure relaxed from parallel spins. With the full k-points, and relaxed only where that promised a gain, this state lies 3.5 meV per U below parallel spins. Relaxing this order promised next to no gain, so its structure is the one to which the parallel start relaxed. The list leaves out the state without moments, which lies at +2055."]}}